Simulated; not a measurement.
{"formula": "LaCuMgFeO6", "space_group": "Pc", "property": "surface energy and band edges", "of": {"face": "(0 1 0)", "termination": "2 O, with MgO at 1.02 Å beneath it as cut"}, "method": {"name": "r²SCAN on a slab, with HSE06 for the band edges that are marked so", "program": "dft", "known_error": "Magnets with a gap are untested, and on ten faces of other crystals ionisation energies were on average 0.8 eV too low in r²SCAN and 0.4 eV off in HSE06, and up to 1.7 and 1.1 too low."}, "notes": ["The slab was started in the crystal's magnetic order, and no other was tried at the face.", "The band edges are the crystal's own, and leave out the face's states in the gap.", "The moments are sizes, for each element's outermost atoms, however deep those lie. Each is within a sphere whose radius is about 0.4 of its atom's shortest bond, so a change in that bond at the face changes the value by that alone.", "The cut parts a slightly buckled plane of atoms, and a face that ends in the whole plane can have very different values.", "The cut breaks 14.9 Mg–O (2.16 to 2.24 Å), 5.0 Cu–O (1.91 Å), 5.0 Fe–O (1.87 Å) and 5.0 La–O (3.01 Å) bonds per nm², for the two new faces together.", "The slab's atoms weren't shaken in DFT, so any distortion that orders the orbitals at the face may have been missed. In our tests with a U on six faces whose ions have a choice of orbitals, shaking lowered two surface energies, by 12 and 23%.", "The slab is bare and stoichiometric. A learned potential (PET-OMat) chose its cut and starting positions, from which r²SCAN relaxed it, with its middle held. A reconstruction may have been missed.", "The remaining notes are on the crystal's structure and ground state.", "r²SCAN binds monovalent Cu in oxides too weakly against divalent Cu and the metal, by about 0.1 eV for each Cu atom in our test against measurement. So it makes Cu₂O unstable against CuO and Cu, though the real one is stable.", "r²SCAN can choose the wrong magnetic order, or give one to a crystal that really has none."], "caution": "Some of these results are doubtful; see the notes after them.", "values": {"surface_energy_J_per_m2": 1.08, "ionisation_energy_eV": 6.44, "electron_affinity_eV": 5.92, "ionisation_energy_hse06_eV": 7.62, "electron_affinity_hse06_eV": 6.12, "gap_at_face_eV": 0.34, "filled_surface_states_above_valence_top_eV": 0.17, "tensile_surface_stress_averaged_over_directions_N_per_m": 1.4, "outer_atoms_move_out_from_slab_middle_A": {"O": {"least": -0.43, "greatest": -0.26}}, "moment_within_spheres_of_topmost_atoms_μB": {"Fe": 2.23, "Cu": 0.45}, "their_moment_within_spheres_in_the_crystal_μB": {"Fe": 2.46, "Cu": 0.56}}, "structure": {"cell": {"a": 5.151, "b": 5.315, "c": 9.368, "beta": 123.4}, "sites": [["La", "2a", 0, 0.2164, 0], ["Cu", "2a", 0.2421, 0.2442, 0.7491], ["Mg", "2a", 0.4528, 0.3064, 0.4957], ["Fe", "2a", 0.7417, 0.2567, 0.2518], ["O", "2a", 0.0365, 0.4899, 0.8118], ["O", "2a", 0.0922, 0.0538, 0.3064], ["O", "2a", 0.4296, 0.4921, 0.1982], ["O", "2a", 0.4907, 0.0386, 0.6898], ["O", "2a", 0.5831, 0.293, 0.0255], ["O", "2a", 0.8261, 0.2369, 0.472]], "relaxed_in": "r²SCAN", "starting_structure": "a calculated one from the Alexandria database", "slab": {"atoms": 160, "thickness_A": 21.3, "surface_cell": {"a": 9.37, "b": 9.36, "gamma": 66.7}}}, "ground_state": {"method": "r²SCAN", "program": "dft", "energy_above_hull_meV_per_atom": 81, "magnetic_order": "antiferromagnetic"}, "notes_on_the_results": {"notes": ["Those differ slightly, which adds to the error of any difference between the runs, and can by itself fail a check.", "Relaxing forms new Mg–O bonds of 2.05 Å in place of severed ones.", "The surface stress isn't converged with thickness: a thinner slab gives 1.9 N/m.", "In r²SCAN+U (U = 2.5 eV on Fe) the crystal has a gap of 0.22 eV. Here it's relaxed and cut without the U, which our slabs keep only for closed shells, or for magnets with a clear gap. The slab's d or f electrons may still have settled in other orbitals than the crystal's, which isn't checked directly.", "Another cut of this face gives 1.22 J/m².", "Another cut of this face, which the learned potential puts about as low or lower, wasn't calculated to the end or failed a check.", "The remaining notes are on the crystal's structure and ground state.", "In rougher runs, whose k-points may differ, another magnetic order lies only 3.5 meV per Cu or Fe atom above the one that is given, and has a gap in r²SCAN that is about 0.3 eV narrower.", "Without a U, the gap in r²SCAN of a compound with moments on an open d shell can be several times too narrow."]}, "run_times": {"this_property": ["The learned potential PET-OMat, first guess at the structure, which DFT may not use (40 atoms): 11 s on 4 vCPUs (Intel Xeon).", "The learned potential PET-OMat, screening and relaxations of candidate slabs, 5 runs: from 7 s (at most 96 atoms) to 10 min (at most 200 atoms, 11 faces) on 16 vCPUs (AMD EPYC), summing to 17 min.", "r²SCAN single point, 20 runs (spin-polarised): from 57 s (40 atoms, 90 k-points) to 18 min (240 atoms, 6 k-points, cell with vacuum) on 16 vCPUs, summing to 2.1 h.", "r²SCAN single point, 6 runs (spin-polarised, cell with vacuum): from 5.0 min (120 atoms, 66 k-points) to 24 min (240 atoms, 24 k-points) on 32 vCPUs, summing to 71 min.", "r²SCAN relaxation in a fixed cell, 10 runs (spin-polarised, cell with vacuum): from 4.5 min (120 atoms, 9 k-points, 8 steps) to 15 min (80 atoms, 28 k-points, 11 steps) on 16 vCPUs, summing to 1.7 h.", "r²SCAN relaxation in a fixed cell, 4 runs (spin-polarised, cell with vacuum): from 7.0 min (240 atoms, 6 k-points, 5 steps) to 25 min (240 atoms, 12 k-points, 5 steps) on 32 vCPUs, summing to 52 min.", "r²SCAN single point with band energies (240 atoms, 24 k-points, bands at 14 k-points, spin-polarised, cell with vacuum): 19 min on 32 vCPUs (AMD EPYC).", "r²SCAN single point with band energies, 5 runs (spin-polarised): from 16 s (40 atoms, 48 k-points, bands at 1 k-point) to 17 min (160 atoms, 9 k-points, bands at 14 k-points, cell with vacuum) on 16 vCPUs, summing to 45 min.", "HSE06 single point with band energies (40 atoms, 16 k-points, bands at 3 k-points, spin-polarised): 2.4 min on 16 vCPUs (Intel Xeon).", "HSE06 single point, 3 runs (spin-polarised, cell with vacuum): from 8.4 min (80 atoms, 8 k-points) to 33 min (120 atoms, 4 k-points) on 16 vCPUs, summing to 55 min.", "r²SCAN relaxation in a fixed cell (120 atoms, 9 k-points, spin-polarised, cell with vacuum, 12 steps): 3.8 h on 16 vCPUs (Intel Xeon).", "Together these used 228 vCPU-hours.", "These runs were for 6 cuts of its faces together."]}}